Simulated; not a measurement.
{"formula": "Ba2YCu2CoO7", "space_group": "Pmmm", "property": "magnetic ground state among collinear orders", "method": {"name": "r²SCAN", "program": "dft", "known_error": "On oxides and halides that come out as metals without a U in our tests, it told rightly whether a magnet has a net moment or is an antiferromagnet in 25 of 44, and gave moments to 32 of 38 that have no magnetic order. Its competing phases and elements may have used any of our builds. Put on one zero, their energies agreed within 0.13 meV per atom in nine of ten, but about one magnetic run in fifty ended in another state."}, "notes": ["The moments are spins alone, and a site's is that within a sphere whose radius is about 0.4 of its atom's shortest bond.", "A label such as O1 counts that element's sites, in the structure's order.", "r²SCAN binds monovalent Cu in oxides too weakly against divalent Cu and the metal, by about 0.1 eV for each Cu atom in our test against measurement. So it makes Cu₂O unstable against CuO and Cu, though the real one is stable.", "Plain r²SCAN's moments in the antiferromagnetic metals that we tested were about right where the measured ones are large, but 1 to 2 μB too high where those are about 2 μB or less. Plain r²SCAN also gives moments, small or large, to many metals that have no magnetic order.", "Without a U, r²SCAN can turn an insulating oxide or halide with moments into a metal."], "caution": "Some of these results are doubtful; see the notes after them.", "values": {"magnetic_order": "antiferromagnetic", "kind_of_order_is_decided_in_this_method": true, "net_moment_μB_per_formula_unit": 0.0, "site_moments_μB": {"Co": [2.01, -2.01], "O1": [0.11, -0.11], "O4": [0.17, -0.17]}, "list_of_orders": [{"order": "the ground state's order (spins opposed in all of the Co–Co pairs at 3.84 Å, none at 3.87 Å and all at 11.68 Å)", "energy_meV_per_magnetic_atom": -8.9}, {"order": "spins opposed in all of the Co–Co pairs at 3.84 Å, none at 3.87 Å and none at 11.68 Å", "energy_meV_per_magnetic_atom": -8.2}, {"order": "parallel spins", "energy_meV_per_magnetic_atom": 0}, {"order": "spins opposed in none of the Co–Co pairs at 3.84 Å, none at 3.87 Å and all at 11.68 Å", "energy_meV_per_magnetic_atom": 0.1}, {"order": "spins opposed in all of the Co–Co pairs at 3.84 Å, all at 3.87 Å and all at 11.68 Å (1.6 μB on Co)", "energy_meV_per_magnetic_atom": 26}]}, "structure": {"cell": {"a": 3.843, "b": 3.868, "c": 11.679}, "sites": [["Ba", "2q", 0, 0, 0.3132], ["Y", "1a", 0, 0, 0], ["Cu", "2t", 0.5, 0.5, 0.1358], ["Co", "1h", 0.5, 0.5, 0.5], ["O", "1d", 0.5, 0, 0.5], ["O", "2r", 0, 0.5, 0.1227], ["O", "2s", 0.5, 0, 0.1224], ["O", "2t", 0.5, 0.5, 0.3483]], "relaxed_in": "r²SCAN", "starting_structure": "a calculated one from the Materials Project"}, "ground_state": {"method": "r²SCAN", "program": "dft", "energy_above_hull_meV_per_atom": 32}, "notes_on_the_results": {"notes": ["By their coarse meshes of k-points, the list's energies can be several meV off.", "Spins are opposed in all of the Co–Co pairs at 3.84 Å and in none at 3.87 Å. The spins form alternating (101) layers, 3.7 Å apart. The pairs that O bridges at over 140° are Co–O–Co at 3.87 Å (180°), all parallel.", "This is the lowest state found from 19 collinear starts. The list's distances and energies, per Co, are from rougher runs with fewer k-points, on the structure relaxed from parallel spins. With the full k-points, and relaxed only where that promised a gain, this state lies 8.1 meV per Co below parallel spins. Relaxing this order promised next to no gain, so its structure is the one to which the parallel start relaxed. The list leaves out further states, from +33 up.", "By our own fit to the orders' energies, the couplings compete. So a non-collinear order, which this search leaves out, may be lower."]}}